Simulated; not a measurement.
{"formula": "Ti2FePt2CuAl2", "space_group": "P-4m2", "property": "orbital make-up of the electronic states", "method": {"name": "r²SCAN, with Löwdin's projections of the states", "program": "our DFT code", "known_error": "In our tests on 61 crystals, our DFT code and VASP agreed within 0.05 eV on a centre and 1 point on a share nine times in ten, but another choice of orbitals often changes a share by 10 to 60% of itself, and typically moves a centre by 0.1 eV, or by 0.3 for an early metal's d and 0.7 for a metal's p."}, "notes": ["Our DFT code projects the states on free atoms' orbitals, made orthogonal by Löwdin's method, and our own script averages over energy, so counts and shares are approximate.", "A shell's centre is the mean energy of the middle 80% of its filled states, over all its element's atoms, and its marks are the means around their 10% and 90% points. Its count includes its share of the bonds, so a formally empty shell has one too.", "Energies are from the Fermi level, and states are counted down to −12 eV, or −17 for Ti 3d and Al 3p. A shell may have gaps between its marks, so its centre is a mean and needn't be a level. Weight in a distant band can pull a mark far out, and the centre too.", "Densities of states are of both spins, and are converged to about 5%, except beside narrow peaks and in dips. Those at the Fermi level are averaged over about 0.1 eV, so beside a steep edge they take in its tail.", "The rest of the states lies in shells that aren't named, such as most elements' outer s, or in no orbital, as between the atoms. Most metals' empty p shells aren't projected on, so their neighbours' counts and shares take in part of that weight.", "These states are calculated without spin–orbit coupling, which would split Pt 5d.", "The remaining notes are on the crystal's structure and ground state.", "r²SCAN can give a metal moments that are too large, or that the real one lacks, and can choose the wrong order."], "values": {"filled_shells": {"Ti 3d": {"electrons_per_atom": 2.9, "centre_eV": -2.57, "lower_mark_eV": -5.8, "upper_mark_eV": -0.4}, "Fe 3d": {"electrons_per_atom": 6.9, "centre_eV": -1.94, "lower_mark_eV": -4.0, "upper_mark_eV": -0.6}, "Pt 5d": {"electrons_per_atom": 8.9, "centre_eV": -4.63, "lower_mark_eV": -6.0, "upper_mark_eV": -2.6}, "Cu 3d": {"electrons_per_atom": 9.7, "centre_eV": -3.52, "lower_mark_eV": -4.8, "upper_mark_eV": -2.4}, "Al 3p": {"electrons_per_atom": 2.7, "centre_eV": -3.85, "lower_mark_eV": -6.9, "upper_mark_eV": -0.9}}, "states_at_the_fermi_level_per_eV_per_atom": 0.48, "mean_states_per_eV_per_atom_in_ranges_from_the_fermi_level": {"−1.5 to 0 eV": 0.65, "−0.3 to 0 eV": 0.48, "0 to 0.3 eV": 0.45, "0 to 1.5 eV": 0.78}, "shares_at_the_fermi_level_percent": {"Ti 3d": 41, "Fe 3d": 22, "Pt 5d": 12, "Al 3p": 11, "Cu 3d": 4, "the rest": 11}, "states_at_the_fermi_level_per_eV_per_atom_of_its_element": {"Ti 3d": 0.78, "Fe 3d": 0.85, "Pt 5d": 0.23, "Cu 3d": 0.14, "Al 3p": 0.21}}, "structure": {"cell": {"a": 4.306, "c": 6.102}, "sites": [["Ti", "2g", 0, 0.5, 0.2451], ["Fe", "1a", 0, 0, 0], ["Pt", "1b", 0.5, 0.5, 0], ["Pt", "1d", 0, 0, 0.5], ["Cu", "1c", 0.5, 0.5, 0.5], ["Al", "2g", 0, 0.5, 0.7509]], "relaxed_in": "r²SCAN", "starting_structure": "a calculated one from the Open Quantum Materials Database"}, "ground_state": {"method": "r²SCAN", "program": "our DFT code", "energy_above_hull_meV_per_atom": 0, "magnetic_order": "antiferromagnetic"}, "notes_on_the_results": {"notes": ["Within 1.5 eV of the Fermi level the density of states, per eV and atom and averaged over about 0.1 eV, is highest (1.78) at +1.30 eV. Within 1.5 eV of the Fermi level it is lowest (0.31) at +0.45 eV."]}, "run_times": {"this_property": ["Our DFT code, r²SCAN single point with density of states (16 atoms, 6×6×6 k-mesh, 11×11×11 k-mesh for the density of states, spin-polarised): 2.0 min on 16 vCPUs (AMD EPYC)."]}}